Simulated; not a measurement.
{"step": "Zn(C2H5)2Cl* → Zn(C2H5)Cl* + C2H5*", "face": "Ru(0001)", "about": "Part of a network of reactions for the thermal atomic layer deposition of Ru on itself. The slab was cut from the crystal at rev-vdW-DF2's lattice (a = 2.711, c = 4.276 Å), and is 6.4 Å thick, with its lowest 50% of atoms held. In rev-vdW-DF2's tests of this slab with Cl, CO and an adatom, a finer k-mesh than the energies' moved an energy of adsorption by up to 0.01 eV (0.5%), a wider cell (where the site was the same) by 0.01 eV (0.6%), and more held layers by 0.07 eV (3.3%), where the percentages are of those energies' mean size.", "method": "Plane-wave PAW DFT in our DFT code. rev-vdW-DF2 made the structures and vibrations, from starts that learned potentials proposed, and r²SCAN+rVV10, optB88-vdW and RPBE are single points on those structures. optB88-vdW is close kin to rev-vdW-DF2, so their agreement shows little, and RPBE has no dispersion, so it binds large fragments too weakly. A star marks what is adsorbed. Each fragment is alone in its cell on a clean face, where a film that grows is crowded and rough. Energies are electronic, with no zero-point energy unless they say so. The slab is Ru64, with its lowest 32 atoms held, in a cell of 1.02 nm² by 25 Å, with a dipole correction. Its k-mesh is 2×2 shifted for structures and 3×3 shifted for energies, which are extrapolated from a Gaussian smearing of 0.2 eV. Each energy had a search for lower electronic states. rev-vdW-DF2's also tested for a magnet, and the other methods have spin only where it found one. Wavenumbers are with the slab held still, so by the reduced mass the stretch of a bond to one of its atoms is too low, by up to about half where that atom is much the lighter. Reactants and products are each at their lowest found, and apart, from runs that aren't among those timed here. Atoms count as bonded within 1.22 times the sum of their covalent radii plus 0.1 Å, and hollows of different stacking aren't told apart.", "search": "The learned potential PET-MAD began 18 scans and 40 guesses with the bonds half made, and refined the lowest, which it also tried at 24 other places. Another learned potential climbed from 32 copies of the lowest tops. DFT tried 2 of the lowest paths, and a lower one may exist. Moves between sites and conformers are taken to be faster than the step. One calculator jumped between all these structures, which is the likely cause of any warning on its trajectory's energy.", "known_errors": ["Against 15 barriers of small molecules on Ru, Rh, Ir and NiAl, derived from measurements (three are those of functionals that match molecular beams, one of them RPBE), the mean absolute error was 0.41 eV (46% of the mean size) in rev-vdW-DF2, 0.50 (55%) in r²SCAN+rVV10, 0.35 (39%) in optB88-vdW and 0.16 (18%) in RPBE. On average rev-vdW-DF2 put the 7 from the gas 0.56 eV (77%) too low, the 5 splittings on the surface 0.29 eV (31%) too low and the 3 recombinations 0.28 eV (22%) too high. In rev-vdW-DF2, 29 differences between them of over 0.2 eV (0.87 on average) were 58% off, and 86% had the right sign. So rev-vdW-DF2 missed our pass mark (0.2 eV and 25%, with differences under 50% off and 85% right in sign). RPBE met it. Trends between faces are barely tested. No measured case had a halogen, a precursor or a large ligand, or was on Mo or a silicide.", "In all 26 whole reactions that were checked against tabulated enthalpies (of metal halides, carbonyls and RuO₄), all four methods put the way from the gaseous precursor to the film too far uphill, by a mean 1.6 to 1.9 eV a molecule (47% to 57% of the mean size). Their spread doesn't show this error, and how it's shared among the steps is unknown.", "A random 162 steps were searched again on PET-MAD alone, about three times as hard and from another seed. In rev-vdW-DF2 its top was over 0.1 eV lower (about 14% of a typical barrier) in 24, and that much higher in 11. Only 10 of the lower ones were converged saddles that lead to the products, and those were at most 0.5 eV lower.", "As a test of the program alone, VASP made r²SCAN+rVV10 single points on the same structures for 1099 steps of smaller fragments without spin. Its barriers differed from our DFT code's by a mean 0.004 eV (0.6% of their mean size), and by at most 0.03."], "outcome": "The top is a saddle that was converged on DFT's forces, with a negative curvature along its mode. DFT relaxations from its two sides gave the structures before and after it. Those could stop at 0.05 eV/Å, so either may be a shelf and no true minimum.", "top_above_the_reactants_eV": {"rev-vdW-DF2": 0.06, "r²SCAN+rVV10": 0.11, "optB88-vdW": 0.03, "RPBE": -0.04, "range": "0.15 eV, of values near zero (0.08 eV without RPBE)"}, "rates": {"about": "By transition-state theory, at kT/h over the highest in free energy of the top and the two sides, with no tunnelling, diffusion or count of equivalent paths. Where two fragments meet, a constant is per site, and is to be multiplied by both coverages. The adsorbate's atoms vibrate harmonically on a rigid slab, with imaginary modes and those under 50 cm⁻¹ raised to that, which understates the entropy of what is loosely bound.", "°C": [200, 300, 400], "forward": {"rev-vdW-DF2_zero_point_change_to_the_top_eV": 0.0, "rev-vdW-DF2_prefactor_over_the_top_at_300_°C_per_s": "8.1e+12", "log10_rate_constant_per_s": {"rev-vdW-DF2": [12.2, 12.4, 12.5], "r²SCAN+rVV10": [11.7, 11.9, 12.1], "optB88-vdW": [12.6, 12.7, 12.7], "RPBE": [13.0, 13.1, 13.1], "range": [1.3, 1.2, 1.0], "range_without_RPBE": [0.9, 0.8, 0.6]}}}, "in_rev-vdW-DF2": {"apart": {"Zn(C2H5)2Cl*": "Zn to 3 Ru; C to 1 Ru (×2); Cl to 1 Ru", "C2H5*": "C to 3 Ru; H to 1 Ru (×2)"}, "along_the_path": {"before": {"eV_against_the_top_on_the_structures_mesh": -0.03, "parting_Zn1–C9_Å": 2.22, "bonded": "Zn to 3 Ru; C to 1 Ru (×2); Cl to 1 Ru"}, "top": {"eV_against_the_top_on_the_structures_mesh": 0.0, "parting_Zn1–C9_Å": 2.36, "bonded": "Zn to 3 Ru; C to 1 Ru; Cl to 1 Ru"}, "after": {"eV_against_the_top_on_the_structures_mesh": -1.1, "parting_Zn1–C9_Å": 4.4, "bonded": "Zn to 3 Ru; C to 2 Ru; H to 1 Ru; Cl to 3 Ru"}}, "at_the_top": {"bonds_to_the_slab_Å": {"Zn1–Ru(s)": [2.49, 2.58, 2.69], "C9–Ru(s)": [2.26], "Cl16–Ru(s)": [2.54]}, "own_bonds_Å": {"Zn1–C2": 2.08, "C2–C5": 1.52, "Zn1–C9": 2.36, "C9–C12": 1.52, "Zn1–Cl16": 2.3}, "bader_charge_e": -0.39, "bader_charges_e": {"Zn1": 0.73, "C2": -0.3, "C5": 0.03, "C9": -0.25, "C12": 0.01, "Cl16": -0.54}, "work_function_eV": {"clean": 5.3, "with_it": 4.34}, "d_band_centre_of_the_bonded_atoms_when_clean_eV": -1.46, "largest_move_of_a_slab_atom_Å": 0.11, "wavenumbers_cm-1": "72i 35 53 63 73 83 109 121 133 161 169 191 221 234 261 312 372 393 445 556 850 863 929 951 991 1005 1106 1135 1168 1195 1314 1353 1363 1370 1384 1385 1423 1453 2612 2693 2738 2803 2833 2885 2899 2924 2979 2981", "structure_Å": "Zn1 0.00 0.00 2.04; C2 1.70 1.02 2.65; H3 1.06 1.28 3.52; H4 1.98 2.02 2.26; C5 2.91 0.22 3.11; H6 3.71 0.22 2.35; H7 2.67 -0.84 3.31; H8 3.35 0.66 4.03; C9 -2.07 1.12 2.22; H10 -2.25 2.22 2.18; H11 -1.34 1.11 3.08; C12 -3.32 0.40 2.70; H13 -3.64 0.76 3.70; H14 -3.19 -0.69 2.75; H15 -4.23 0.61 2.07; Cl16 -0.33 -2.23 2.53; Ru(s) -1.53 0.66 0.07; Ru(s) -0.11 -1.79 0.04; Ru(s) 1.33 0.67 0.04"}}, "notes": ["Zn(C2H5)Cl* has no energy, as it relaxed to Zn(C2H5)* + Cl*.", "Past the top further bonds part, to give Zn(C2H5)* + C2H5* + Cl*, so the path doesn't end at the equation's products, and any backward rate follows only from detailed balance.", "In RPBE the top lies below the reactants or the products, so the barrier is only the rise to the higher of those."], "run_times": ["a search for a fragment's poses with the learned potential PET-MAD (80 atoms): 1,403 s on 16 vCPUs (Intel Xeon).", "a search for a step's saddles with the learned potential PET-MAD (80 atoms): 592 s on 16 vCPUs (AMD EPYC).", "rev-vdW-DF2 search for a saddle and its ends in our DFT code, with the learned potential PET-MAD choosing the steps, 2 runs (80 atoms): 451 to 959 s each on 16 vCPUs (AMD EPYC, Intel Xeon).", "rev-vdW-DF2 relaxation of a slab in our DFT code (64 atoms): 29 s on 16 vCPUs (AMD EPYC).", "rev-vdW-DF2 single point on a slab in our DFT code, with a search for lower electronic states, 3 runs (64 to 80 atoms): 18 to 653 s each on 16 vCPUs (AMD EPYC, Intel Xeon).", "r²SCAN+rVV10 single point on a slab in our DFT code, with a search for lower electronic states, 2 runs (64 to 80 atoms): 115 to 146 s each on 16 vCPUs (AMD EPYC).", "optB88-vdW single point on a slab in our DFT code, with a search for lower electronic states, 2 runs (64 to 80 atoms): 35 to 60 s each on 16 vCPUs (AMD EPYC).", "RPBE single point on a slab in our DFT code, with a search for lower electronic states, 2 runs (64 to 80 atoms): 31 to 66 s each on 16 vCPUs (AMD EPYC, Intel Xeon).", "searches for saddles and their ends with a learned potential, and not DFT (80 atoms): 16 s on one shared H100.", "rev-vdW-DF2 force constants of an adsorbate by finite differences in our DFT code, 3 runs (80 atoms): 450 to 2,006 s each on 16 vCPUs (AMD EPYC, Intel Xeon)."]}